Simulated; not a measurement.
{"formula": "Au3In2", "space_group": "P-3m1", "property": "surface energy and work function", "of": {"face": "(1 0 -1 1)", "termination": "Au, with AuIn2 at 1.55 Å beneath it as cut"}, "method": {"name": "r²SCAN on a slab", "program": "dft", "known_error": "In our r²SCAN tests, work functions were 0.2 eV too low on average and up to 0.7 (37 faces of 16 crystals), and five elements' mean surface energies within 21% of measurement; compounds' are untested."}, "notes": ["The surface stress is rough: in our test on one face of a metal, it went from 0.8 to 1.9 N/m with the mesh and the thickness.", "The cut parts a slightly buckled plane of atoms, and a face that ends in the whole plane can have very different values.", "The cut breaks 18.6 Au–In (2.76 to 3.24 Å), 12.4 Au–Au (2.89 Å) and 3.1 In–In (3.36 Å) bonds per nm², for the two new faces together.", "The slab is bare and stoichiometric. A learned potential (PET-OMat) chose its cut and starting positions, from which r²SCAN relaxed it, with its middle held. A reconstruction may have been missed, and no other thickness was tried.", "The values leave out spin–orbit coupling."], "structure": {"cell": {"a": 4.616, "c": 5.748}, "sites": [["Au", "1a", 0, 0, 0], ["Au", "2d", "1/3", "2/3", 0.1944], ["In", "2d", "1/3", "2/3", 0.6786]], "relaxed_in": "r²SCAN", "starting_structure": "a calculated one from the Materials Project", "slab": {"atoms": 25, "thickness_A": 16.4, "surface_cell": {"a": 4.62, "b": 7.37, "gamma": 71.8}}}, "values": {"surface_energy_J_per_m2": 0.83, "work_function_eV": 4.48, "tensile_surface_stress_averaged_over_directions_N_per_m": 0.6, "outer_atoms_move_out_from_slab_middle_A": {"Au": -0.35}}, "ground_state": {"method": "r²SCAN", "program": "dft", "energy_above_hull_meV_per_atom": 7, "magnetic_order": "none"}, "run_times": {"this_property": ["The learned potential PET-OMat, screening and relaxations of candidate slabs, 3 runs (at most 112 atoms): from 49 s (1 face) to 4.5 min (13 faces) on 16 vCPUs, summing to 6.5 min.", "r²SCAN relaxation in a fixed cell, 5 runs (cell with vacuum): from 15 s (15 atoms, 64 k-points, 4 steps) to 11 min (40 atoms, 28 k-points, 9 steps) on 16 vCPUs (AMD EPYC), summing to 26 min.", "r²SCAN single point, 4 runs: from 13 s (5 atoms, 12×12×12 k-mesh) to 2.0 min (5 atoms, 2,880 k-points) on 4 vCPUs (AMD EPYC), summing to 4.5 min.", "r²SCAN single point, 6 runs: from 34 s (25 atoms, 144 k-points, cell with vacuum) to 2.4 min (40 atoms, 60 k-points, cell with vacuum) on 16 vCPUs, summing to 8.8 min.", "Together these used 11 vCPU-hours.", "These runs were for 5 cuts of its faces together."]}}